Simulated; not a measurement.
{"formula": "Pb6Se5", "space_group": "C2/m", "property": "surface energy and work function", "of": {"face": "(1 0 -1)", "termination": "Pb6Se5, with Pb6Se5 at 3.01 Å beneath it as cut"}, "method": {"name": "r²SCAN+rVV10 on a slab", "program": "dft", "known_error": "In our r²SCAN tests, work functions were 0.2 eV too low on average and up to 0.7 (37 faces of 16 crystals), and five elements' mean surface energies within 21% of measurement; compounds' are untested."}, "notes": ["The surface stress is rough: in our test on one face of a metal, it went from 0.8 to 1.9 N/m with the mesh and the thickness.", "The cut breaks 9.2 Pb–Se (3.02 to 3.08 Å) bonds per nm², for the two new faces together.", "The slab is bare and stoichiometric. A learned potential (PET-OMat) chose its cut and starting positions, from which r²SCAN+rVV10 relaxed it. A reconstruction may have been missed, and no other thickness was tried.", "The values leave out spin–orbit coupling."], "caution": "Some of these results are doubtful; see the notes after them.", "values": {"surface_energy_J_per_m2": 0.28, "work_function_eV": null, "tensile_surface_stress_averaged_over_directions_N_per_m": -0.4, "outer_atoms_move_out_from_slab_middle_A": {"Pb": {"least": -0.31, "greatest": 0.05}, "Se": {"least": -0.25, "greatest": -0.12}}}, "structure": {"cell": {"a": 7.348, "b": 12.75, "c": 7.431, "beta": 109.3}, "sites": [["Pb", "4i", 0.2624, 0, 0.7514], ["Pb", "8j", 0.2341, 0.3424, 0.736], ["Se", "2a", 0, 0, 0], ["Se", "4g", 0, 0.3239, 0], ["Se", "4h", 0, 0.1653, 0.5]], "relaxed_in": "r²SCAN+rVV10", "starting_structure": "a calculated one from the Alexandria database", "slab": {"atoms": 44, "thickness_A": 12.1, "surface_cell": {"a": 8.55, "b": 12.75, "gamma": 90.0}}}, "ground_state": {"method": "r²SCAN+rVV10", "program": "dft", "energy_above_hull_meV_per_atom": 110, "magnetic_order": "none"}, "notes_on_the_results": {"notes": ["The crystal has next to no gap, but the slab has one of 0.64 eV, and its Fermi level is taken at the middle of that. So its levels are unreliable, and aren't given as values.", "Relaxing moves Pb atoms by up to 1.2 Å, so the values are of a face that has rearranged, and may no longer end as it was cut.", "The atoms of so soft a crystal can stay where the learned potential left them, with forces under the limit, so the outer atoms' moves are unsure.", "The remaining notes are on the crystal's structure and ground state.", "Spin–orbit coupling takes the ground state's density of states at the Fermi level from 0.08 to 0.15 per eV per atom."]}, "run_times": {"this_property": ["The learned potential PET-OMat, first guess at the structure, which DFT may not use (11 atoms): 7 s on 4 vCPUs (AMD EPYC).", "The learned potential PET-OMat, screening and relaxations of candidate slabs, 3 runs (at most 112 atoms): from 78 s (1 face) to 4.7 min (17 faces) on 16 vCPUs (AMD EPYC), summing to 7.4 min.", "r²SCAN+rVV10 relaxation in a fixed cell, 3 runs (44 atoms, cell with vacuum): from 2.2 min (15 k-points, 7 steps) to 2.9 min (15 k-points, 14 steps) on 16 vCPUs, summing to 7.6 min.", "r²SCAN+rVV10 single point, 5 runs: from 56 s (44 atoms, 35 k-points, cell with vacuum) to 2.8 min (22 atoms, 385 k-points) on 16 vCPUs, summing to 8.5 min.", "r²SCAN+rVV10 single point (11 atoms, 660 k-points): 4.7 min on 4 vCPUs (AMD EPYC 7R13).", "r²SCAN+rVV10 single point with band energies, 3 runs (44 atoms, cell with vacuum): from 86 s (35 k-points, bands at 14 k-points) to 3.2 min (30 k-points, bands at 14 k-points) on 16 vCPUs, summing to 7.5 min.", "Together these used 8.6 vCPU-hours.", "These runs were for 3 cuts of its faces together."]}}